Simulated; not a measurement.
{"formula": "HfMoGe", "space_group": "Pnma", "property": "Bader charges", "method": {"name": "r²SCAN, with Bader's analysis of the density", "program": "our DFT code", "known_error": "In our tests on over 100 crystals, our DFT code's and VASP's mean charges of an element differed by 0.01 e in the median, and by about 0.3 e at most, in perchlorates, where our DFT code's match a calculation with all the electrons."}, "notes": ["A Bader charge is not an oxidation state: in a salt it's usually smaller, and in an alloy it also counts how the atoms share the space.", "Our own script averages the atoms' charges, and gives any maximum of the density on a bond between two like atoms of a non-metal or metalloid to those atoms.", "Electrons between the atoms, as in an electride, count as an atom's unless the density has a maximum there.", "The values leave out spin–orbit coupling."], "values": {"mean_charges_e": {"Hf": 1.44, "Mo": -0.13, "Ge": -1.32}, "mean_basin_volumes_Å3": {"Hf": 14.4, "Mo": 17.9, "Ge": 18.9}}, "structure": {"cell": {"a": 6.971, "b": 3.535, "c": 8.313}, "sites": [["Hf", "4c", 0.0492, 0.25, 0.1669], ["Mo", "4c", 0.1316, 0.25, 0.5619], ["Ge", "4c", 0.2515, 0.25, 0.8618]], "relaxed_in": "r²SCAN", "starting_structure": "a calculated one from the Materials Project"}, "ground_state": {"method": "r²SCAN", "program": "our DFT code", "energy_above_hull_meV_per_atom": 0, "magnetic_order": "none"}, "run_times": {"this_property": ["Our DFT code, r²SCAN single point with Bader charges (12 atoms, 400 k-points): 58 s on 4 vCPUs (AMD EPYC)."]}}